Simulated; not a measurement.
{"formula": "Mg9Ge5", "space_group": "R-3", "property": "band gap under pressure", "method": {"name": "r²SCAN, from cells of slightly less and more volume with the shape and atoms relaxed, at 0 K", "program": "dft", "known_error": "In our tests of r²SCAN on nine mostly stiff crystals without moments, the gap's dE/d ln V was on average 1.0 eV from the measured one and its dE/dP 7 meV per GPa, though a soft crystal's error per GPa can be many times that."}, "caution": "Some of these results are doubtful; see the notes after them.", "values": {"gap_slope_with_pressure_meV_per_GPa": 4.3, "gap_slope_with_log_volume_eV": -0.25, "least_direct_gap_slope_with_log_volume_eV": -0.62, "hydrostatic_bulk_modulus_GPa": 57.2}, "structure": {"cell": {"a": 12.447, "c": 12.516}, "sites": [["Mg", "18f", 0.0755, 0.224, 0.252], ["Mg", "18f", 0.0731, 0.2357, 0.5815], ["Mg", "18f", 0.0762, 0.2349, 0.9161], ["Ge", "6c", 0, 0, 0.1429], ["Ge", "6c", 0, 0, 0.3608], ["Ge", "18f", 0.0012, 0.3373, 0.7498]], "relaxed_in": "r²SCAN", "starting_structure": "a guess, made by putting other elements into another crystal's structure, and relaxing or resizing it with learned potentials"}, "ground_state": {"method": "r²SCAN", "program": "dft", "energy_above_hull_meV_per_atom": 68, "band_gap_eV": 0.32, "magnetic_order": "none"}, "notes_on_the_results": {"notes": ["With 1% less and more volume (steps of 0.01 in ln V), and the shape and atoms relaxed, the pressure changes by +0.58 and −0.56 GPa, which is a bulk modulus of 57.2 GPa. Each 1% of volume changes a by 0.30% and c by 0.39%.", "The r²SCAN gap changes by +2 meV when squeezed and by −3 meV when stretched, so dE/d ln V is −0.25 eV and dE/dP is 4.3 meV per GPa.", "The least direct gap changes by +6 meV when squeezed and by −6 meV when stretched, so its dE/d ln V is −0.62 eV and its dE/dP is 10.8 meV per GPa.", "A slope of under 1 eV in the volume is within the method's error, so even its sign is unsure.", "The remaining notes are on the crystal's structure and ground state.", "In r²SCAN, a gap as narrow as this crystal's is often half the real one, or less."]}, "run_times": {"this_property": ["r²SCAN relaxation in a fixed cell, 5 runs (28 atoms, 81 k-points): from 10 s (1 step) to 24 s (4 steps) on 16 vCPUs (AMD EPYC), summing to 89 s.", "r²SCAN single point with band energies, 3 runs (28 atoms, 54 k-points, bands at 29 k-points): 16 to 17 s each on 16 vCPUs (AMD EPYC), summing to 49 s.", "Together these used 37 vCPU-minutes."]}}